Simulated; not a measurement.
{"formula": "AgCo(SO4)2", "space_group": "C2/m", "property": "altermagnetism and spin splitting", "method": {"name": "r²SCAN+U (U = 2.3 eV on Co)", "program": "dft", "known_error": "Its classing of a given order agreed with a second analysis for all 137 antiferromagnets in our tests, so it is as sure as the calculated order and structure."}, "notes": ["These values belong to the calculated collinear order, which may well not be the real one, and another order would have others.", "The remaining notes are on the crystal's structure and ground state.", "r²SCAN+U can choose the wrong magnetic order, or give one to a crystal that really has none."], "caution": "The crystal's structure or ground state is in some doubt; see the notes after the results.", "structure": {"cell": {"a": 8.078, "b": 5.28, "c": 6.908, "beta": 93.73}, "sites": [["Ag", "2a", 0, 0, 0], ["Co", "2c", 0, 0, 0.5], ["S", "4i", 0.3493, 0, 0.2681], ["O", "4i", 0.2409, 0, 0.428], ["O", "4i", 0.2592, 0, 0.0747], ["O", "8j", 0.0423, 0.2704, 0.7205]], "relaxed_in": "r²SCAN+U (U = 2.3 eV on Co)", "starting_structure": "a calculated one, made by putting other elements into a structure from the Materials Project or the Crystallography Open Database and relaxing it with the learned potential PET-OMat"}, "values": {"is_altermagnet": false, "largest_spin_moment_within_a_sphere_μB": 2.64}, "ground_state": {"method": "r²SCAN+U", "program": "dft", "energy_above_hull_meV_per_atom": 5, "magnetic_order": "antiferromagnetic", "kind_of_order_is_decided_in_this_method": false}, "notes_on_the_results": {"notes": ["In the calculated order, spins are parallel out to 3.45 Å, and opposed in all of the Ag–Ag pairs at 4.83 Å and in all of the Co–Co pairs at 4.83 Å. The real crystal's pattern can be another.", "It isn't an altermagnet, since a translation takes one spin's atoms to the other's, which makes the two spins' bands the same at every k-point. None of the orders that were searched is one.", "The remaining notes are on the crystal's structure and ground state.", "The magnetic order is undecided, since the lowest states are too close to rank with confidence.", "The crystal comes out as a metal with its U, which suits insulators: a U favours moments, and an order of charges or orbitals that would open a gap can be missed."]}}